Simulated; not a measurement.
{"formula": "LuYO3", "space_group": "P6_3/mmc", "property": "lattice thermal conductivity", "of": {"temperature_K": 300}, "method": {"name": "harmonic phonons by finite displacements in r²SCAN", "program": "Our DFT code for the forces and phonopy 4.13 for the interpolation, with our own scripts for the force constants and sums", "known_error": "In our tests of r²SCAN, 11 of 136 crystals with a measured structure had an imaginary mode, and in 7 crystals whose lowest mode was at 20i to 73i cm⁻¹, VASP's lay within 9 cm⁻¹ of it."}, "notes": ["Wavevectors q are in the reciprocal axes of the conventional cell.", "The remaining notes are on the crystal's structure and ground state.", "The gap in r²SCAN is typically 20 to 30% too narrow, by our tests."], "caution": "Some of these results are doubtful; see the notes after them.", "structure": {"cell": {"a": 3.648, "c": 12.694}, "sites": [["Lu", "2c", "1/3", "2/3", 0.25], ["Y", "2a", 0, 0, 0], ["O", "2b", 0, 0, 0.25], ["O", "4f", "1/3", "2/3", 0.0782]], "relaxed_in": "r²SCAN", "starting_structure": "a calculated one from the Materials Project"}, "values": {"conductivity_W_per_m_K": null}, "ground_state": {"method": "r²SCAN", "program": "our DFT code", "energy_above_hull_meV_per_atom": 75, "magnetic_order": "none"}, "notes_on_the_results": {"notes": ["No conductivity was calculated, since the Boltzmann equation needs every phonon to be real.", "There are imaginary modes at 3 of the 8 wavevectors that were calculated. The lowest calculated mode is 84i cm⁻¹ at q = (1/4, 1/4, 0). It has 56% of its kinetic energy on Y and 43% on O, and moves the atoms mostly along c. O moves furthest. So the crystal would distort at 0 K, unless zero-point motion prevents it. Heat can make such a structure stable, which harmonic phonons can't show.", "The remaining notes are on the crystal's structure and ground state.", "Another structure of this formula, one built by analogy with a form of TmYO₃, in space group C2, lies 73 meV per atom below the crystal."]}, "run_times": {"this_property": ["Our DFT code, r²SCAN single point, 23 runs: from 8 s (10 atoms, 96 k-points) to 28 s (20 atoms, 48 k-points) on 4 vCPUs (AMD EPYC), summing to 8.6 min.", "Our DFT code, r²SCAN single point, 19 runs (40 atoms, 24 k-points): 15 to 29 s each on 16 vCPUs, summing to 6.4 min.", "Our DFT code, r²SCAN DFPT permittivity and Born charges with their ground state (10 atoms, 98 k-points, further k-points of its own for the field's response): 35 s on 4 vCPUs (Intel Xeon Platinum 8488C).", "phonopy, phonon spectrum and thermal properties from given force constants (10 atoms): 2 s on 4 vCPUs (AMD EPYC).", "phonopy, phonon density of states from given force constants (10 atoms): 2 s on 4 vCPUs (AMD EPYC).", "Together these used 2.3 vCPU-hours."]}}